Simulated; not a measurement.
{"formula": "InNbF6", "space_group": "Fm-3m", "property": "surface energy and band edges", "of": {"face": "(1 0 0)", "termination": "F, with InNbF4 at 1.91 Å beneath it as cut"}, "method": {"name": "r²SCAN on a slab, with HSE06 for the band edges that are marked so", "program": "dft", "known_error": "In our tests on ten faces, ionisation energies were on average 0.4 eV off in HSE06 and 0.8 in r²SCAN, and up to 1.1 and 1.7 too low (MgO), and seven faces' affinities 0.3 and 0.4 eV off on average, and up to 0.9 and 1.2; the surface energy is untested."}, "notes": ["The band edges are the crystal's own, and leave out the face's states in the gap.", "The cut breaks 4.6 In–F (2.77 Å) bonds per nm², for the two new faces together.", "The slab is bare and stoichiometric. A learned potential (PET-OMat) chose its cut and starting positions, from which r²SCAN relaxed it, with its middle held. A reconstruction may have been missed.", "The remaining notes are on the crystal's structure and ground state.", "The gap of a halide in r²SCAN is typically 25 to 35% too narrow, by our tests."], "caution": "Some of these results are doubtful; see the notes after them.", "structure": {"cell": {"a": 9.357}, "sites": [["In", "4a", 0, 0, 0], ["Nb", "4b", 0.5, 0.5, 0.5], ["F", "24e", 0.2963, 0, 0]], "relaxed_in": "r²SCAN", "starting_structure": "a calculated one from the Alexandria database", "slab": {"atoms": 40, "thickness_A": 23.4, "surface_cell": {"a": 6.62, "b": 6.62, "gamma": 90.0}}}, "values": {"surface_energy_J_per_m2": 0.032, "ionisation_energy_eV": 7.24, "electron_affinity_eV": 4.07, "ionisation_energy_hse06_eV": 7.61, "electron_affinity_hse06_eV": 3.67, "gap_at_face_eV": 2.87, "filled_surface_states_above_valence_top_eV": 0.3, "tensile_surface_stress_averaged_over_directions_N_per_m": 0.1, "outer_atoms_move_out_from_slab_middle_A": {"F": -0.31}}, "ground_state": {"method": "r²SCAN", "program": "dft", "energy_above_hull_meV_per_atom": 32, "magnetic_order": "none"}, "notes_on_the_results": {"notes": ["The face is weakly bound and r²SCAN lacks long-range dispersion forces, so its surface energy may be too low.", "The remaining notes are on the crystal's structure and ground state.", "The crystal lies 32 meV per atom above another structure of this formula, one from our own calculations in space group P2/c."]}, "run_times": {"this_property": ["The learned potential PET-OMat, first guess at the structure, which DFT may not use (8 atoms): 7 s on 4 vCPUs (AMD EPYC).", "The learned potential PET-OMat, screening and relaxations of candidate slabs, 3 runs (at most 128 atoms): from 1.8 min (1 face) to 6.1 min (9 faces) on 16 vCPUs, summing to 9.8 min.", "r²SCAN relaxation in a fixed cell, 5 runs (cell with vacuum): from 14 s (24 atoms, 9 k-points, 5 steps) to 75 s (48 atoms, 6 k-points, 11 steps) on 16 vCPUs (Intel Xeon), summing to 3.0 min.", "r²SCAN single point, 7 runs: from 17 s (8 atoms, 96 k-points) to 1.7 min (32 atoms, 12 k-points, cell with vacuum) on 4 vCPUs (Intel Xeon), summing to 4.5 min.", "r²SCAN single point, 3 runs (cell with vacuum): from 14 s (48 atoms, 12 k-points) to 27 s (40 atoms, 16 k-points) on 16 vCPUs, summing to 56 s.", "r²SCAN single point with band energies, 2 runs (cell with vacuum): 15 s (40 atoms, 16 k-points, bands at 10 k-points) and 25 s (48 atoms, 12 k-points, bands at 14 k-points) on 16 vCPUs (AMD EPYC).", "r²SCAN single point with band energies, 2 runs (8 atoms, bands at 1 k-point): 8 s (3×3×3 k-mesh) and 9 s (4×4×4 k-mesh) on 4 vCPUs (Intel Xeon).", "HSE06 single point with band energies (8 atoms, 3×3×3 k-mesh, bands at 1 k-point): 7 s on 16 vCPUs (Intel Xeon).", "HSE06 single point, 2 runs (4 k-points, cell with vacuum): 13 s (24 atoms) and 54 s (32 atoms) on 16 vCPUs.", "Together these used 4.5 vCPU-hours.", "These runs were for 3 cuts of its faces together."]}}